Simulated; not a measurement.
{"formula": "C11H8BrN3O", "space_group": "P-1", "property": "orbital make-up of the electronic states", "method": {"name": "r²SCAN+rVV10, with Löwdin's projections of the states", "program": "our DFT code", "known_error": "In our tests on 61 crystals, our DFT code and VASP agreed within 0.05 eV on a centre and 1 point on a share nine times in ten, but another choice of orbitals often changes a share by 10 to 60% of itself, and typically moves a centre by 0.1 eV, or by 0.3 for an early metal's d and 0.7 for a metal's p."}, "notes": ["Our DFT code projects the states on free atoms' orbitals, made orthogonal by Löwdin's method, and our own script averages over energy, so counts and shares are approximate.", "A shell's centre is the mean energy of the middle 80% of its filled states, over all its element's atoms, and its marks are the means around their 10% and 90% points. Its count includes its share of the bonds, so a formally empty shell has one too.", "What a shell has below the lowest energy that is counted, as in the 2s bands of N, O and F, is left out, so its count can be short.", "Energies are from the valence-band top, and states are counted down to −12 eV. A shell may have gaps between its marks, so its centre is a mean and needn't be a level. Weight in a distant band can pull a mark far out, and the centre too.", "The shares of the highest filled and the lowest empty state are means over any states that are degenerate with them. Those within 0.3 eV can differ, since a flatter band nearby can outweigh that state.", "The rest of the states lies in shells that aren't named, such as most elements' outer s, or in no orbital, as between the atoms.", "These states are calculated without spin–orbit coupling, which would split Br 4p.", "The remaining notes are on the crystal's structure and ground state.", "In a crystal of molecules, the gap in r²SCAN+rVV10 was typically 35 to 45% narrower than by G₀W₀ in our tests."], "structure": {"cell": {"a": 5.802, "b": 7.176, "c": 13.268, "alpha": 101.83, "beta": 96.92, "gamma": 110.95}, "sites": [["C", "2i", 0.0274, 0.297, 0.1391], ["C", "2i", 0.0542, 0.8106, 0.2954], ["C", "2i", 0.0674, 0.2552, 0.5435], ["C", "2i", 0.1203, 0.8072, 0.3991], ["C", "2i", 0.1893, 0.7469, 0.7306], ["C", "2i", 0.1919, 0.7313, 0.929], ["C", "2i", 0.2022, 0.7598, 0.6202], ["C", "2i", 0.1973, 0.2486, 0.7508], ["C", "2i", 0.3197, 0.3119, 0.591], ["C", "2i", 0.385, 0.3088, 0.6943], ["C", "2i", 0.4081, 0.7727, 0.7985], ["H", "2i", 0.1625, 0.2798, 0.4002], ["H", "2i", 0.2035, 0.3251, 0.1123], ["H", "2i", 0.201, 0.8626, 0.2521], ["H", "2i", 0.1908, 0.7261, 1.0101], ["H", "2i", 0.3166, 0.858, 0.4356], ["H", "2i", 0.4648, 0.3553, 0.546], ["H", "2i", 0.4188, 0.6451, 0.2699], ["H", "2i", 0.4182, 0.2025, 0.2297], ["O", "2i", 0.3999, 0.7857, 0.5892], ["N", "2i", 0.0176, 0.2602, 0.4385], ["N", "2i", 0.0292, 0.2889, 0.2386], ["N", "2i", 0.41, 0.7655, 0.8981], ["Br", "2i", 0.2926, 0.2462, 0.8925]], "relaxed_in": "r²SCAN+rVV10", "starting_structure": "a measured one from the Crystallography Open Database"}, "values": {"filled_shells": {"C 2p": {"electrons_per_atom": 2.6, "centre_eV": -5.25, "lower_mark_eV": -9.5, "upper_mark_eV": -1.3}, "H 1s": {"electrons_per_atom": 0.6, "centre_eV": -6.33, "lower_mark_eV": -9.9, "upper_mark_eV": -3.4}, "O 2p": {"electrons_per_atom": 4.6, "centre_eV": -3.41, "lower_mark_eV": -6.9, "upper_mark_eV": -0.9}, "N 2p": {"electrons_per_atom": 3.5, "centre_eV": -4.82, "lower_mark_eV": -9.7, "upper_mark_eV": -1.1}, "Br 4p": {"electrons_per_atom": 5.0, "centre_eV": -2.55, "lower_mark_eV": -5.6, "upper_mark_eV": -1.2}}, "shares_within_0.3_eV_of_the_valence_band_top_percent": {"C 2p": 60, "Br 4p": 18, "N 2p": 15, "O 2p": 6, "the rest": 1}, "shares_within_0.3_eV_of_the_conduction_band_bottom_percent": {"C 2p": 47, "N 2p": 41, "O 2p": 8, "the rest": 4}, "shares_of_the_highest_filled_state_percent": {"C 2p": 60, "Br 4p": 20, "N 2p": 15, "O 2p": 4, "the rest": 1}, "shares_of_the_lowest_empty_state_percent": {"C 2p": 51, "N 2p": 36, "O 2p": 9, "the rest": 4}}, "ground_state": {"method": "r²SCAN+rVV10", "program": "our DFT code", "energy_above_hull_meV_per_atom": 286, "magnetic_order": "none"}, "run_times": {"this_property": ["Our DFT code, r²SCAN+rVV10 single point with density of states (48 atoms, 60 k-points, 495-point k-mesh for the density of states): 2.1 min on 16 vCPUs (AMD EPYC)."]}}